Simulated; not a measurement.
{"formula": "Sr2InTaO6", "space_group": "P2_1/c", "property": "point defect", "of": {"defect": "Li on Sr's site"}, "method": {"name": "HSE06 supercell at one k-point, with the atoms held where r²SCAN left them after a search in PBEsol, and corrected for its size", "program": "VASP 6.6.1, with our DFT code for the band gap and the permittivities, and pydefect 0.10.1 for the correction", "known_error": "Only two deep acceptors' levels were checked, which were 0.06 and 0.13 eV deeper than measured; it binds localised holes less deeply than our study in r²SCAN, by up to 2 eV in the widest gaps."}, "notes": ["Charges from +1 to −1 were calculated, in a supercell of 80 atoms whose images lie 11.5 Å apart. There, at one mean-value k-point, away from Γ, VASP relaxed nine defect structures with PBEsol, and then, with r²SCAN, the best at each charge that the defect held. A relaxation stops, often at its first step in the second functional, once it is predicted to gain under 4 meV more in the first or 8 meV in the second, and that gain is counted. One that runs out of steps may have up to 50 meV left. The size correction (after Kumagai and Oba) uses a static permittivity of 20 to 23 by axis.", "This Li has no valence electron left to give once the defect's charge is −1, so at +1 the further holes are on the host's atoms. Only the nearest neighbours are listed, so longer bonds may be left out.", "In such a compound of Ta, HSE06's gap may be too wide as well as too narrow, and the levels' depths err with it.", "The remaining notes are on the crystal's structure and ground state.", "In a wide-gap oxide of Ti, V, Nb, Ta, Mo or W, the gap in r²SCAN is typically 0 to 15% below the measured edge of absorption, by our tests."], "caution": "Some of these results are doubtful; see the notes after them.", "structure": {"cell": {"a": 5.735, "b": 5.766, "c": 9.933, "beta": 125.19}, "sites": [["Sr", "4e", 0.2555, 0.0292, 0.7496], ["In", "2a", 0, 0, 0], ["Ta", "2d", 0.5, 0, 0.5], ["O", "4e", 0.1913, 0.0158, 0.2606], ["O", "4e", 0.2623, 0.7064, 0.0352], ["O", "4e", 0.3327, 0.2264, 0.0375]], "relaxed_in": "r²SCAN", "starting_structure": "a measured one from the Crystallography Open Database"}, "values": {"host_band_gap_eV": 5.84, "stable_charges": [1, -1], "transition_levels": [{"charges": "+1/-1", "above_valence_band_eV": 0.94, "below_conduction_band_eV": 4.91}]}, "ground_state": {"method": "r²SCAN", "program": "our DFT code", "energy_above_hull_meV_per_atom": 0, "magnetic_order": "none"}, "notes_on_the_results": {"notes": ["VASP then ran HSE06 on three of the defect's structures and on the perfect cell, with the atoms held. Those are the states that were stable in r²SCAN or might become so, and the hybrid hasn't tested any other charge. The valence-band top is the perfect cell's highest level, moved by r²SCAN's step from its k-point to the true top, and the gap of 5.8 eV is HSE06's by our DFT code. These values leave out spin–orbit coupling, which narrows the ground state's gap by 0.03 eV.", "As the Fermi level rises through the gap, the defect's charge goes from +1 to −1. (+1/−1) lies 0.94 eV above the valence-band top and 4.91 eV below the conduction-band bottom. It takes more than one electron at once (negative U), and there the charge 0 lies 0.29 eV higher.", "Counting from the valence-band top, the study from r²SCAN's energies, in the same gap, has (+1/0) unsettled at 0.70 eV; (0/−1) at 0.95 eV. That study's energy at a charge of 0 isn't plain r²SCAN's, whose self-interaction tends to spread a carrier. The trapped hole's energy is taken from its orbital, as calculated in the same structure without that carrier.", "At a charge of −1, it has 4 O at 2.13 to 2.22 Å, where Sr had 8 O at 2.52 to 2.86 Å (of which 5 O are now 3.37 to 3.67 Å away), and lies 0.9 Å off the site. At a charge of +1, it has 4 O at 2.02 to 3.00 Å, where Sr had 8 O at 2.52 to 2.86 Å (of which 4 O are now 3.11 to 3.52 Å away), and lies 0.7 Å off the site, and one O atom has moved 1.3 Å off its site, and two O have formed a bond of 1.51 Å.", "With self-interaction taken out, the study in r²SCAN traps a hole 0.95 eV from the valence-band top, at a charge of 0. Methods can differ by half an eV or more on such a carrier, even on one structure."]}, "run_times": {"this_property": ["Our DFT code, r²SCAN single point (20 atoms, 36 k-points): 16 s on 4 vCPUs (Intel Xeon).", "Our DFT code, HSE06 single point with band energies (20 atoms, 24 k-points, bands at 6 k-points): 62 s on 16 vCPUs (AMD EPYC).", "Our DFT code, r²SCAN single point with band energies (20 atoms, 64 k-points, bands at 4 k-points): 21 s on 4 vCPUs (Intel Xeon).", "Our DFT code, r²SCAN DFPT Γ-point phonons, permittivity and Born charges with their ground state (20 atoms, 36 k-points, further k-points of its own for the field's response): 56 s on 16 vCPUs (AMD EPYC).", "pydefect, finite-size charge corrections, 19 runs: 2 to 4 s each on 4 vCPUs, summing to 41 s.", "Its runs, timed or not, include those on the perfect crystal, and the semilocal search for the defect's structures."]}}